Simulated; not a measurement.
{"material": "amorphous Ge₁₉Se₅₅Te₂₆", "family": "infrared chalcogenide glasses", "design": {"base": "Se", "second": "Ge", "second_percent": 19, "third": "Te", "third_percent": 26, "fourth": null, "fourth_percent": 0}, "nominal_atomic_percent": {"Ge": 19.0, "Se": 55.0, "Te": 26.0}, "method": "A learned potential (a NEP) cooled 6 melts of about 100 atoms (starting temperature 1200 K) at 0.7 K/ps, under 0.3 GPa, and another, PET-MAD, annealed them. r²SCAN+rVV10 then relaxed each glass's atoms and volume at 0 K. The melts were cooled under a load, which was chosen to bring six trial glasses near their measured densities. So fast a quench leaves more disorder than a real glass has, and the composition may really crystallise or unmix. VASP then calculated the cells in r²SCAN+rVV10 at one k-point, without spin. A cell counts as relaxed if no force is over 0.15 eV/Å. A learned potential proposes how the ions follow a strain or a field, and directions in which it slides are pinned. That can leave one cell's modulus a fifth too high. The moduli are Voigt's averages, an upper bound. Neighbours are counted within 0.4 Å of the sum of their covalent radii but not across four-membered rings, and their means are over the atoms. The mean bond length averages each kind of bond's median. The formation energy is from the elements' crystals and molecules, whose runs had their own cutoff and k-meshes, with no correction. The electrons' responses are plain r²SCAN's. The spectrum is of independent electrons on a finer mesh, with the empty bands raised by HSE06's shift. Tauc's line is fitted where α is 100,000 to 400,000 per cm. The index is at 1550 nm, from that spectrum alone. The index leaves out the defects' absorption, below the Tauc gap or under 0.25 eV in r²SCAN. A nearly gapless cell's index can be a fifth from the others'.", "check_against_measurements": {"summary": "Against measurements on chalcogenide films and glasses, this method's mean error, and its root-mean-square error in a change, were: density 3% low and 4% (32 cases, and 1 with no value); Young's modulus 14% low and 20% (32 cases); index 7% high and 11% (18 cases); dielectric constant κ 4% high and 24% (8 cases, and 2 with no value); Tauc gap 22% low and 29% (27 cases). Over amorphous materials of all sorts, they were 1% high and 2% for 50 bond lengths, and 1% high and 13% for 53 coordination numbers. Between like materials the Tauc gap did no better than predicting no change. There were too few cases to judge dielectric constant κ. No formation energy or thermal conductivity was compared.", "properties": {"density": {"bar": "met", "least_change_taken_as_resolved": "10%"}, "Young's modulus": {"bar": "missed, with an error in a change of 20%, against a bar of 13% and 44% for predicting no change", "least_change_taken_as_resolved": "22%"}, "refractive index": {"bar": "missed, with an error in a change of 11%, against a bar of 3.5% and 22% for predicting no change", "least_change_taken_as_resolved": "13%"}, "mean bond length": {"bar": "missed, with an error in a change of 2.7% among films, against a bar of 2% and 22% for predicting no change", "least_change_taken_as_resolved": "4%"}, "mean coordination number": {"bar": "missed, with an error in a change of 13% (15% among films), against a bar of 10% and 69% for predicting no change", "least_change_taken_as_resolved": "17%"}}, "failed": {"Tauc gap, between like materials": "an error in a change of 29%, against a bar of 9% and 24% for predicting no change"}}, "remarks": ["Tauc's line is fitted to the cells' mean r²SCAN spectrum of independent electrons, raised by that much, where α is 100,000 to 400,000 cm⁻¹."], "density_g_per_cm3": {"mean": 4.658, "standard_error": 0.023, "cells": 6}, "youngs_modulus_gpa": {"mean": 16.681, "standard_error": 0.907, "cells": 5}, "refractive_index": {"mean": 2.897, "standard_error": 0.048, "cells": 4}, "static_dielectric_constant": {"mean": 13.31, "standard_error": 1.864, "cells": 2}, "tauc_gap_ev": {"mean": 1.25, "standard_error": 0.042, "cells": 4}, "mean_coordination": {"mean": 2.4, "standard_error": 0.013, "cells": 6}, "mean_bond_length_angstrom": {"mean": 2.471, "standard_error": 0.003, "cells": 6}, "formation_energy_ev_per_atom": {"mean": -0.072, "standard_error": 0.002, "cells": 6}, "reuss_lower_bound_on_youngs_modulus_gpa": 15.112, "neighbours": {"Ge": {"Se": {"number": 3.746, "median_distance_angstrom": 2.383}, "Te": {"number": 0.246, "median_distance_angstrom": 2.62}}, "Se": {"Ge": {"number": 1.294, "median_distance_angstrom": 2.383}, "Se": {"number": 0.2, "median_distance_angstrom": 2.368}, "Te": {"number": 0.506, "median_distance_angstrom": 2.573}}, "Te": {"Ge": {"number": 0.179, "median_distance_angstrom": 2.62}, "Se": {"number": 1.071, "median_distance_angstrom": 2.573}, "Te": {"number": 0.833, "median_distance_angstrom": 2.778}}}, "spectrum": {"note": "Near and below the gap it includes the defect states that so fast a quench leaves.", "photon_energy_ev": [0.3, 0.8, 1.3, 1.8, 2.3, 2.8, 3.3, 3.8, 4.3], "epsilon_2": [0.0, 2.419, 0.465, 2.492, 5.934, 8.021, 8.727, 7.85, 6.854]}, "notes_on_the_results": {"remarks": ["Cell 2 gave no elastic constants. They came out unstable, which this method's noise can cause.", "Cell 3 gave no response to a field. Its gap in r²SCAN is under 0.25 eV, which is too narrow for a finite field.", "Cell 4 gave no response to a field. The electrons didn't reach self-consistency.", "HSE06's highest filled and lowest empty levels at Γ, which may be a defect's, lie 1.39, 1.44, 0.18, 0.60 eV apart in the cells. It puts the six levels on each side of the gap 0.47 eV further apart, on average, than r²SCAN does.", "The cells' own indices are 2.888, 3.026, 2.801, 2.870, and those cells' mean density is 4.624 g/cm³."]}, "run_times": ["melt and quench on a learned NEP in LAMMPS, and an anneal on PET-MAD-S 1.6, 6 runs (100 atoms): 898 to 1,143 s each on 4 vCPUs (AMD EPYC).", "r²SCAN+rVV10 relaxation in VASP, 6 runs (100 atoms): 620 to 1,621 s each on 16 vCPUs (AMD EPYC, Intel Xeon).", "r²SCAN response to a field in VASP, 2 runs (100 atoms): 2,414 to 3,370 s each on 16 vCPUs (AMD EPYC, Intel Xeon).", "r²SCAN+rVV10 force constants in VASP, 2 runs (100 atoms): 547 to 558 s each on 16 vCPUs (AMD EPYC, Intel Xeon).", "r²SCAN+rVV10 elastic constants in VASP, 5 runs (100 atoms): 773 to 1,273 s each on 16 vCPUs (AMD EPYC, Intel Xeon).", "HSE06 levels in VASP, 4 runs (100 atoms): 212 to 335 s each on 16 vCPUs (AMD EPYC, Intel Xeon).", "r²SCAN optical spectrum in VASP, 4 runs (100 atoms): 642 to 953 s each on 16 vCPUs (AMD EPYC).", "r²SCAN+rVV10 elastic constants in VASP, with no result: 1,542 s on 16 vCPUs (AMD EPYC).", "r²SCAN response to a field in VASP, with no result, 2 runs: 151 to 3,711 s each on 16 vCPUs (AMD EPYC, Intel Xeon)."]}